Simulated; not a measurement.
{"subject": "Diffusion of one Ta adatom on Si(111), with one F on each top Si atom", "series": ["Adatoms on Si(111), with one F on each top Si atom, in which the adatom changes"], "substrate": "The cell has F₉H₉Si₅₄ and one adatom, in 11.53 × 11.53 Å at 120°, and is 25.6 Å high. The slab was cut from the bulk crystal, with 3 bilayers and an H-capped back. The lowest bilayer and its H are held. Its lattice constants are r²SCAN+rVV10's. The full, ordered layer is an idealised ending. The clean slab was relaxed in each semilocal method, also from one random shake, which found nothing lower by over 0.02 eV.", "method": {"r²SCAN+rVV10": "Plane-wave PAW in the DFT code, with a cutoff of 570 eV (the middle of a smooth one), 2 × 2 k-points centred on Γ, Gaussian smearing of 0.01 eV extrapolated to zero, and a dipole correction. Spin is collinear, with a free moment. Each site and saddle is converged to 0.03 eV/Å on DFT's own forces, and each saddle's DFT curvature along its path is negative or nearly zero, unless a doubt says otherwise. Forces had an SCF tolerance of 1e-6 eV an atom, which is looser than the default. Each energy had the default, and the program's search for lower electronic states.", "rev-vdW-DF2": "Converged in the same way in the same cell, with a cutoff of 510 eV. r²SCAN+rVV10's points didn't give its barriers, so it had a search of its own, from those paths.", "PBEsol": "Converged in the same way in the same cell, with a cutoff of 510 eV. r²SCAN+rVV10's points didn't give its barriers, so it had a search of its own, from those paths.", "HSE06+D3(BJ)": "Single points on r²SCAN+rVV10's structures, at 510 eV, with the search for lower electronic states. D3 has its published weights, under which its coefficients can jump along a path, so the barriers are HSE06's without it. Only each route's highest saddle was repeated.", "search": "The learned potential PET-MAD-S v1.6.0, corrected to this case's 41 r²SCAN+rVV10 points, proposed the structures. From 8 unlike places it found 2 sites and traced 12 paths between sites. Exchange with the surface's atoms isn't covered. Every energy here is DFT's, but which sites a saddle joins, and the stability of each point in other directions, rest on that corrected potential. Two uncorrected potentials also relaxed starts on and between the surface's caps. DFT tried 2 proposals of theirs, which gave no site under the lowest until then. One more round let routes stop at minima beneath the surface that lie above the lowest site, and gave no clearly lower route on the corrected potential.", "left_out": "The energies have no zero-point or thermal part, and no spin–orbit coupling. The cell is neutral, and the surface has no defects but those named."}, "known_errors": ["Against 87 measured barriers on flat faces, mostly of metals, r²SCAN+rVV10's median error is 26% (0.08 eV), more often too high than too low, which misses our mark of 20%. Between cases that share an adatom or a substrate and differ by over 0.1 eV, it has the right order in 169 of 186 pairs, with a mean error of 47% of the mean difference. The measurements have errors too, and those of different laboratories sometimes differ severalfold. Only 9 of them aren't on metals (Ge(001), Si(001), TiO2(110), graphene), and there the median error is 31% (0.09 eV), or 26% in PBEsol.", "Against 26 measured adsorption energies of metal atoms, nearly all on metals, r²SCAN+rVV10's median error is 26% (0.53 eV; always guessing the measured median gives 15%), and it binds too strongly in 21. That misses our mark of 10%.", "A harder search from other starts, begun on another potential, was made for 19 random cases of this sort (4 slower ones, on the less symmetric faces above all, had not ended, and may do worse). It changed 1 of 18 barriers by over 0.03 eV (+0.12 eV), and 3 more had a value in only one of the searches. Rearranged structures are only met by chance, and it met one over 0.1 eV below the usual search's lowest in 4 of those cases. In one its lowest site was 0.1 eV (3%) lower.", "Thicker or wider slabs of this sort weren't tried with an adatom."], "meanings": "An adsorption energy is from the clean slab and the free atom, and is negative where the atom binds. A barrier for hopping is the highest saddle on the lowest route that was found from the adatom's lowest site to a copy of it, less that site's energy. A structure counts as rearranged, and not as a site, if an atom of the slab has left its place, or if the adatom lies over 2 Å below where it would touch the slab from above (by covalent radii). The capping F isn't counted in that height, so a site may lie between the caps or under them. At a site no such F has come off the slab.", "doubts": ["Some of these results are doubtful; see the notes after them."], "energies_eV": {"adsorption energy": {"r²SCAN+rVV10": -3.5, "HSE06+D3(BJ)": -3.252}, "adsorption energy in the rearranged structure": {"r²SCAN+rVV10": -6.153}}, "not_found": ["r²SCAN+rVV10 has no barrier for hopping in the easiest direction, as the paths that were tried lead down into a rearranged structure.", "rev-vdW-DF2 has no barrier for hopping in the easiest direction, as the paths that were tried lead down into a rearranged structure.", "PBEsol has no barrier for hopping in the easiest direction, as the paths that were tried lead down into a rearranged structure.", "The adsorption energy isn't given in PBEsol. Near r²SCAN+rVV10's site it converged to -6.86 eV, in a structure that its search didn't count as a site, and the lowest one that it did count has -3.80 eV.", "The adsorption energy isn't given in rev-vdW-DF2, as its search lost a lower site."], "agreement_between_methods": ["The adsorption energy spans 0.248 eV among these 2 methods, or 7% of their mean size.", "They agree on the sign of each energy that more than one of them gives."], "sites_and_saddles_in_r²SCAN+rVV10": {"lowest site": {"nearest_neighbours_A": "1 F at 2.06, 1 Si at 2.29, 2 Si at 2.54", "height_over_the_clean_slab's_outermost_atom_A": -0.39, "most_displaced_atom_of_the_slab": "F, by 1.39 Å, with its neighbours 1 Si at 1.63 Å", "adatom's_Hirshfeld_moment_muB": 0.66, "cell's_moment_muB": 1.0, "highest_filled_and_lowest_empty_level_at_the_sampled_k_points_from_the_vacuum_eV": {"r²SCAN+rVV10": [-5.52, -5.03], "HSE06+D3(BJ)": [-5.71, -4.9]}, "atoms_around_the_adatom_A": "Ta 0.00 0.00 0.00; F 0.00 2.04 0.33; Si 0.00 0.15 -2.28; Si 2.13 -1.20 -0.68; Si -2.13 -1.20 -0.68; Si 0.00 2.32 -1.50; F 3.09 -1.78 0.51; F -3.10 -1.78 0.51"}, "rearranged structure": {"energy_over_the_lowest_site_eV": -2.654, "nearest_neighbours_A": "1 F at 1.85, 1 F at 1.86, 1 F at 2.28, 1 Si at 2.51, 1 Si at 2.65", "height_over_the_clean_slab's_outermost_atom_A": 0.18, "most_displaced_atom_of_the_slab": "F, by 2.64 Å, with its neighbours 1 Ta at 1.86 Å", "adatom's_Hirshfeld_moment_muB": 0.48, "cell's_moment_muB": 1.0, "highest_filled_and_lowest_empty_level_at_the_sampled_k_points_from_the_vacuum_eV": {"r²SCAN+rVV10": [-5.44, -5.26]}, "atoms_around_the_adatom_A": "Ta 0.00 0.00 0.00; F -1.50 0.78 0.74; F 0.93 0.04 1.61; F 1.79 -1.37 -0.34; Si 0.37 1.82 -1.70; Si -1.46 -1.47 -1.66; Si 0.32 -0.33 -2.75; Si 2.21 -1.45 -1.99; Si -1.53 2.97 -2.50; F -3.66 2.00 -0.18"}}, "in_the_other_searches": {"rev-vdW-DF2": {"lowest site": {"nearest_neighbours_A": "1 Si at 2.27, 2 Si at 2.54, 1 Si at 2.55", "size_of_the_adatom's_moment_muB": 0.31}}, "PBEsol": {"lowest site": {"nearest_neighbours_A": "1 Si at 2.27, 2 Si at 2.52, 1 Si at 2.53", "size_of_the_adatom's_moment_muB": 0.33}}}, "clean_surface": {"band_edges_on_a_Γ_centred_3x3_mesh_from_the_vacuum_eV": {"r²SCAN+rVV10": [-6.69, -5.53], "HSE06+D3(BJ)": [-7.07, -5.48]}, "the_same_at_the_k_points_of_the_adatom's_runs,_which_can_miss_the_edges": {"r²SCAN+rVV10": [-6.69, -5.53], "HSE06+D3(BJ)": [-7.07, -5.47]}}, "free_atom": {"moment_muB": {"r²SCAN+rVV10": 3.0, "rev-vdW-DF2": 3.0, "PBEsol": 3.0, "HSE06+D3(BJ)": 3.0}}, "notes_on_the_results": {"doubts": ["The search met a structure in which the atom has gone beneath the surface, or displaced or reacted with its atoms, and which is 2.65 eV lower in r²SCAN+rVV10, 2.91 eV lower in rev-vdW-DF2 and 3.06 eV lower in PBEsol. So any barriers are those of a metastable adatom, and the barrier to that structure, which wasn't calculated, may be lower.", "For the lowest site, the program warned in HSE06+D3(BJ) that D3's coefficients switch near this geometry, which affects the adsorption energy."]}, "run_times": ["r²SCAN+rVV10 relaxation of a clean slab (72 atoms): 74 s on 16 vCPUs (AMD EPYC).", "search for sites and paths on the learned potential PET-MAD-S v1.6.0 (73 atoms): 410 s on 8 vCPUs (Intel Xeon).", "r²SCAN+rVV10 single points that steer the search in the DFT code, 9 runs (73 atoms): 96 to 436 s each on 16 vCPUs (AMD EPYC, AMD EPYC 9755, Intel Xeon, Intel Xeon 6975P-C).", "search for sites and paths on the learned potential PET-MAD-S v1.6.0, corrected to the DFT points so far, 12 runs (73 atoms): 319 to 3,536 s each on 8 vCPUs (AMD EPYC).", "r²SCAN+rVV10 points that settle a minimum, and its search for lower states, in the DFT code, 4 runs (73 atoms): 485 to 892 s each on 16 vCPUs (AMD EPYC, Intel Xeon).", "r²SCAN+rVV10 points that settle a saddle, and its search for lower states, in the DFT code, 2 runs (73 atoms): 410 to 435 s each on 16 vCPUs (AMD EPYC, Intel Xeon).", "search for sites between the caps, on the learned potential PET-MAD-S v1.6.0 (73 atoms): 97 s on 16 vCPUs (AMD EPYC).", "search for sites between the caps, on the learned potential PET-OMat-S v1.0.0 (73 atoms): 96 s on 16 vCPUs (AMD EPYC).", "search for sites and paths on the learned potential PET-MAD-S v1.6.0, corrected to the DFT points so far (73 atoms): 1,304 s on 16 vCPUs (AMD EPYC).", "r²SCAN+rVV10 single point of a clean slab, with the search for lower states, in the DFT code (72 atoms): 52 s on 16 vCPUs (AMD EPYC).", "r²SCAN+rVV10 states of a free atom in the DFT code (1 atoms): 64 s on 8 vCPUs (AMD EPYC).", "r²SCAN+rVV10 single point of a clean slab, for its band edges, in the DFT code (72 atoms): 9 s on one H200.", "rev-vdW-DF2 relaxation of a clean slab, 2 runs (72 atoms): 16 to 64 s each on 16 vCPUs (AMD EPYC).", "rev-vdW-DF2 single point of a clean slab, with the search for lower states, in the DFT code (72 atoms): 41 s on 16 vCPUs (AMD EPYC).", "rev-vdW-DF2 states of a free atom in the DFT code (1 atoms): 44 s on 8 vCPUs (AMD EPYC).", "rev-vdW-DF2 points that settle a minimum, and its search for lower states, in the DFT code, 4 runs (73 atoms): 445 to 988 s each on 16 vCPUs (Intel Xeon).", "rev-vdW-DF2 single points that steer the search in the DFT code (73 atoms): 175 s on 16 vCPUs (Intel Xeon).", "rev-vdW-DF2 points that settle a saddle, and its search for lower states, in the DFT code (73 atoms): 222 s on 16 vCPUs (Intel Xeon).", "PBEsol relaxation of a clean slab, 2 runs (72 atoms): 12 to 57 s each on 16 vCPUs (AMD EPYC).", "PBEsol single point of a clean slab, with the search for lower states, in the DFT code (72 atoms): 44 s on 16 vCPUs (AMD EPYC).", "PBEsol states of a free atom in the DFT code (1 atoms): 22 s on 8 vCPUs (AMD EPYC).", "PBEsol points that settle a minimum, and its search for lower states, in the DFT code, 4 runs (73 atoms): 171 to 624 s each on 16 vCPUs (AMD EPYC, Intel Xeon).", "PBEsol single points that steer the search in the DFT code (73 atoms): 143 s on 16 vCPUs (Intel Xeon).", "PBEsol points that settle a saddle, and its search for lower states, in the DFT code, 2 runs (73 atoms): 376 to 564 s each on 16 vCPUs (Intel Xeon).", "HSE06+D3(BJ) single point of a clean slab, with the search for lower states, in the DFT code (72 atoms): 25 s on one H200.", "HSE06+D3(BJ) states of a free atom in the DFT code (1 atoms): 63 s on 8 vCPUs (AMD EPYC).", "HSE06+D3(BJ) single point of a clean slab, for its band edges, in the DFT code (72 atoms): 13 s on one H200.", "HSE06+D3(BJ) single points, with the search for lower states, in the DFT code (73 atoms): 28 s on one H100."]}